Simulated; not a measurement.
{"subject": "Segregation of Cl in place of Mo to the coincidence interface of tetragonal MoSi2(110) with O-terminated α-quartz SiO2(0001)", "series": ["Guests in place of Mo at the coincidence interface of tetragonal MoSi2(110) with O-terminated α-quartz SiO2(0001), in which the guest changes", "Cl in place of Mo at the interfaces of MoSi2 (C11b), in which the other material or the faces that meet changes"], "method": "Plane-wave PAW r²SCAN, at a cutoff of 540 eV, with no spin–orbit coupling, zero-point energy or entropy. The periodic cell has 260 sites and one guest for every 1.59 nm² of the interface, 13.6 Å from its images. Its size is fixed, and its second interface, whose atoms are held, is 11.6 Å away across the MoSi2. The learned potential PET-MAD proposed forms at the interface from 65 starts. r²SCAN relaxed 4 of those forms, mostly the likeliest to be lowest. The perfect crystal, in a cell of 81 sites, was searched likewise. Throughout, the perfect crystal included, the guest replaces one Mo atom. It may prefer another sort of site, which isn't compared here. A guest beside a vacancy wasn't tried, and a large one may lie lower there. Nor was it tried on the sites of the SiO2 or inside that, where it may lie lower. Relaxations ran to 0.015 eV/Å, looser than the program's default, on 2 k-points with a Gaussian smearing of 0.25 eV. Each energy is a single point on 16 k-points, at a smearing of 0.15 eV, with a search for lower electronic states, extrapolated to no smearing. In those the program solves a few k-points and interpolates to the rest, which isn't its default, and the search's trials take a coarser mesh. The other cells' meshes are about as dense. The other methods are such single points on r²SCAN's lowest structures, scaled to their own volume of MoSi2: PBEsol (510 eV, lengths × 0.9978) and RPBE (510 eV, lengths × 1.0101). Neighbours are an element's atoms up to 1.25 times as far as its nearest. A segregation energy is a form's energy less that of the guest's lowest form in the perfect crystal, so a negative one means that the interface binds it. The perfect crystal's lowest form was also relaxed in r²SCAN in a cell of 432 sites. That changes its lowest energy by -0.06 eV in r²SCAN, -0.04 eV in PBEsol and -0.05 eV in RPBE, and the segregation energies count from there. Whether the guest would dissolve or precipitate isn't tested.", "known_errors": "In our tests on 6 cases at interfaces, twice the area moved the lowest segregation energy by 0.04 eV on average (8% of the mean size, and at most 0.11 eV), and the change in the work of separation by 0.07 eV on average (8% of the mean size, and at most 0.18 eV). Harder searches on other potentials found a form over 0.05 eV lower, in the bulk or at the interface, in none of 20 random cases, and on the faces in 4 of 20. None of those tests had a compound wire or SiO2. In MoSi2 and WSi2 a defect's energy can converge slowly with the cell's size. So a weak binding's sign may differ at a lower coverage. ", "lab_check": "Too few measurements could be compared to pass or fail our segregation energies at interfaces. Against the only one, a loosely measured enthalpy at Al's interface with Al₂O₃, r²SCAN bound the guest too weakly, by 57% of the measured size.", "clean_interface": {"method": "r²SCAN", "surface_cells_of_wire_and_partner": [9, 7], "angle_between_their_shortest_lattice_vectors_deg": 19.0, "wire_strain_percent": 0, "partner_principal_strains_percent": [4.4, 4.0], "wire_thickness_A": 11.6, "partner_thickness_A": 11.3, "wire_atoms_in_a_full_layer": 27, "wire_atoms_added_at_the_interface": 6, "wires_outer_layers": [{"atoms": 6, "spacing_from_the_partners_first_layer_A": 0.84}, {"atoms": 27, "spacing_from_the_partners_first_layer_A": 2.99}], "pairs_across_the_interface": {"Mo-O": {"shortest_A": 1.95, "within_2.64_A": {"pairs_per_nm2": 2.5, "mean_A": 2.26}}, "Mo-Si": {"shortest_A": 3.43}, "Si-O": {"shortest_A": 1.62, "within_2.12_A": {"pairs_per_nm2": 7.5, "mean_A": 1.64}}, "Si-Si": {"shortest_A": 2.95}}, "work_of_separation_J_m2": 5.44, "parted_face": "The faces keep the interface's own arrangement or number of atoms, so they aren't both perfect.", "work_of_adhesion_against_a_perfect_face_J_m2": 4.83, "work_of_parting_one_layer_within_the_wire_J_m2": 3.98, "bonds_that_the_partners_bare_face_formed_A": {"O-O": [1.45, 1.6, 1.61, 1.61, 1.61, 1.62]}, "partner": "Every layer of it has distorted, by 0.36 to 0.96 Å.", "found_by": "learned potentials' searches over translations and the number of the wire's formula units, with the lowest forms relaxed in r²SCAN. The orientation and termination were chosen, and the interface was kept sharp.", "antisites": "The clean interface already has Mo on a site of the crystal's Si (1.3 Å from the plane). Sites here are named by their atoms in the clean cell. So a guest or vacancy in such an atom's place is really on the other sublattice, and its binding includes that antisite's removal, while the other element in its place restores the crystal's order."}, "doubts": ["Some of these results are doubtful; see the notes after them."], "in_the_perfect_crystal": [{"form": "in place of Mo", "r²SCAN": {"site_without_the_guest": {"neighbours": "10 Si at a mean 2.60 Å and 4 Mo at a mean 3.20 Å", "Voronoi_volume_A3": 13.3}, "guest_off_that_site_A": 0.9, "guest_to_neighbours_A": {"Si": [2.08, 2.46, 2.46, 2.46, 2.46]}, "guest_Voronoi_volume_A3": 14.3, "largest_move_of_the_host_A": 0.36, "guest_Bader_charge_e": -1.06}}], "at_the_interface": [{"form": "off its site, on the plane, with one Mo site left empty 1.8 Å away", "such_places_per_nm2": 0.63, "r²SCAN": {"site_without_the_guest": {"neighbours": "1 O at a mean 1.95 Å", "Voronoi_volume_A3": 16.2}, "guest_off_that_site_A": 1.8, "guest_to_neighbours_A": {"Si": [2.27], "Mo": [2.53], "O": [3.02, 3.17, 3.49, 3.54]}, "guest_Voronoi_volume_A3": 27.0, "largest_move_of_the_host_A": 1.59, "guest_Bader_charge_e": -0.69, "segregation_energy_eV": -8.07}}, {"form": "off its site, 0.2 Å from the plane, with one Mo site left empty 1.7 Å away", "such_places_per_nm2": 0.63, "r²SCAN": {"site_without_the_guest": {"neighbours": "1 O at a mean 2.39 Å, 5 Si at a mean 2.72 Å and 4 Mo at a mean 2.75 Å", "Voronoi_volume_A3": 16.1}, "guest_off_that_site_A": 1.72, "guest_to_neighbours_A": {"Si": [2.2], "Mo": [2.76, 2.82], "O": [2.78, 2.98, 3.28]}, "guest_Voronoi_volume_A3": 22.3, "largest_move_of_the_host_A": 0.53, "guest_Bader_charge_e": -0.74, "segregation_energy_eV": -7.51}}, {"form": "off its site, 0.2 Å from the plane, with one Mo site (the roomiest) left empty 1.7 Å away", "such_places_per_nm2": 0.63, "r²SCAN": {"site_without_the_guest": {"neighbours": "6 Si at a mean 2.55 Å and 4 Mo at a mean 2.94 Å", "Voronoi_volume_A3": 17.2}, "guest_off_that_site_A": 1.69, "guest_to_neighbours_A": {"Mo": [2.47, 2.61], "O": [2.82, 3.23, 3.25, 3.28], "Si": [2.96, 3.01, 3.16, 3.31, 3.54, 3.55]}, "guest_Voronoi_volume_A3": 22.7, "largest_move_of_the_host_A": 0.94, "guest_Bader_charge_e": -0.62, "segregation_energy_eV": -5.95}}], "lowest_form": {"segregation_energy_eV": {"r²SCAN": -8.07, "PBEsol": -7.38, "RPBE": -7.38}, "agreement": "The methods agree on the sign. In r²SCAN, PBEsol and RPBE the interface binds the guest. They span 0.69 eV, or 9% of the largest."}, "cohesion": {"method": "The cell is parted between its two materials by 13 Å of vacuum, with a dipole correction, and relaxed. The change in the work of separation is the guest's energy on the faces less that in its lowest form at the interface (Rice and Wang's measure), so a positive one strengthens it and a negative one embrittles it. This is ideal brittle parting, with no plasticity, and it matters only as far as the guest gathers there. r²SCAN relaxed 2 of the potential's forms on the faces. The two materials stay joined at the cell's second interface.", "lab_check": "This sort missed its lab check, of the sign of a guest's effect on adhesion. With the guest in the lowest form that counted on either face, r²SCAN (in some cases r²SCAN+rVV10) had the right sign in 12 of 13 cases where it lowers a measured adhesion, and in 6 of 11 where it raises one (3 of 11 before we found values on oxides' faces unsound, and stopped counting them). With the guest kept on the wire's face those were 9 of 13 and 9 of 11. Most of the measurements are loose, and a bare face can be far more reactive than a real one.", "doubts": ["The bare oxygen-rich face is far more reactive than a real one, and the lowest way of pairing its oxygens wasn't searched for.", "Some of these results are doubtful; see the notes after them."], "with_the_guest_on_the_face_of_the_wire": {"form": "in the outermost plane of the face of MoSi2, with one Mo site left empty 2.0 Å away", "r²SCAN": {"site_without_the_guest": {"neighbours": "4 Si at a mean 2.66 Å and 4 Mo at a mean 2.75 Å"}, "guest_off_that_site_A": 2.04, "guest_to_neighbours_A": {"Si": [2.24], "Mo": [2.66]}, "largest_move_of_the_host_A": 0.18, "guest_Bader_charge_e": -0.71, "change_in_work_function_eV": 0.07, "segregation_energy_eV": -8.69}, "change_in_work_of_separation_eV_per_guest": {"r²SCAN": -0.62, "PBEsol": -0.54, "RPBE": -0.64}, "at_this_coverage": {"r²SCAN": {"J_m2": -0.06, "percent_of_the_clean_work": -1.1}}, "agreement": "The methods agree on the sign. In r²SCAN, PBEsol and RPBE it lowers the work of this parting, which may not be the easiest. They span 0.10 eV, or 16% of the largest."}, "with_the_guest_on_the_face_of_the_other_material": "No value is given. That parting may be the easier one.", "notes_on_the_results": {"doubts": ["The host's moves on the faces count from a stored cell, which moves by up to 0.2 Å with no guest.", "In r²SCAN, PBEsol and RPBE, on the faces, the cell without the guest is magnetic, and the guest can change its moments.", "The clean MoSi2 parts more easily within itself, so this isn't where the joint would break, and its own atoms may also gain by staying on the other face.", "So its faces are metastable, and the value of a guest that disturbs them is unsure by up to about 2.0 eV."]}}, "structure": {"about": "The lowest form at the interface, relaxed in r²SCAN, in Å, from the guest outwards. The interface is normal to z.", "cell": [[13.552, 0.0, 0.0], [6.744, 11.755, 0.0], [-0.234, 0.089, 22.927]], "atoms": "Cl 0.00 0.00 0.00; Si -1.27 0.00 -1.89; Mo 0.98 -1.37 -1.89; O -1.29 2.72 0.32; O 1.46 -0.81 2.69; Si -1.34 -2.54 -1.84; Mo -1.33 2.73 -1.64; O -1.12 -1.46 2.96; O 3.05 1.16 1.37; Si 2.91 -0.22 2.22; Si 3.25 0.06 -1.86; O -3.35 -1.02 1.69; Si 0.25 -1.13 3.75; Si -2.43 -2.17 2.38; O -1.96 -3.34 1.35; Mo -0.17 0.69 -4.10; Si -1.70 3.40 1.71; Mo 0.99 -3.81 -1.43; O 3.72 -1.36 1.39; Mo -3.58 -1.22 -1.87; O 0.54 -4.09 0.99; Si -3.61 1.35 -1.86; Si -4.24 -0.68 0.37; Si -1.04 -4.23 0.37; Si 1.13 3.92 -1.75; Si -0.11 -1.95 -4.06; O -0.44 3.61 2.72; O -2.87 2.53 2.45; Si 3.26 -2.63 -1.80; Si 2.10 -0.60 -4.05; Mo 3.35 2.62 -1.82; O -0.03 0.19 4.63; Si 4.16 2.19 0.64; Si -2.40 -0.62 -4.14; Si 2.11 1.97 -3.95; Si -2.38 2.01 -4.06; Si -0.14 3.26 -3.98; O 3.67 0.09 3.61; Si 4.94 -1.71 0.35; O 0.49 -2.41 4.75; Si 0.74 3.93 3.78; Si -3.52 -3.84 -1.82; O -2.27 4.89 1.31; O 0.92 2.67 4.79; O 2.55 -4.09 2.77; Si 1.38 -5.00 2.09; Si -3.53 3.93 -1.88; O 2.17 4.14 3.09; Mo -1.25 -5.16 -1.86; O -3.40 -2.86 3.47; Mo 2.14 -3.28 -4.07; O -5.57 0.09 0.97; Mo -2.39 -3.23 -4.09; O 4.21 3.55 1.59; Si -1.22 5.29 -1.94; Si 0.37 1.40 5.62; Si -4.19 2.39 3.40; Mo 5.47 -1.31 -1.93; Si 5.51 1.28 -1.85; Mo 4.39 0.67 -4.12; Si -0.09 -4.53 -4.03; O 5.77 1.65 0.97; O -4.05 1.12 4.41; Si -5.85 0.06 -1.93; Mo -4.65 0.69 -4.11; Si 3.39 4.76 2.24; Si 4.37 -1.94 -4.08; O 0.30 -5.61 3.10; Si 3.24 5.23 -1.84; O 2.74 5.73 1.10; O -5.54 2.19 2.49; Si -1.23 0.04 -6.35; Si -4.65 -1.92 -4.07; Mo 3.33 -5.25 -1.86; Mo 2.11 4.61 -4.09; Mo 1.01 -1.28 -6.32; Si 0.99 1.34 -6.33; Si -3.36 5.63 0.37; Mo -2.40 4.58 -4.10; Si 5.15 0.46 4.12; Si -5.84 -2.59 -1.82; O 3.85 -2.82 4.66; Si -0.32 -3.41 5.77; O -0.96 1.90 6.41; Si 4.36 3.27 -4.04; O -1.16 -4.55 4.95; Si 3.79 -4.20 3.83; O 1.52 0.85 6.63; Si -4.90 -2.74 4.08; Si -1.26 -2.60 -6.36; Mo -1.26 2.64 -6.36; O 6.32 0.18 3.03; O 0.40 5.29 4.60; Si 5.53 3.95 -1.82; Si -4.67 3.29 -4.11; O -3.06 -0.41 6.34; Si -4.42 0.00 5.54; O -5.01 -1.34 4.86; Si 3.27 0.04 -6.33; O -4.32 3.77 4.24; O 5.21 2.02 4.51; O -1.41 -2.54 6.61; O -6.07 -2.76 2.95; Si 7.01 1.07 1.85; Mo -3.51 -1.28 -6.34; Si -3.51 1.34 -6.35; O 3.11 -1.33 6.59; Si 2.14 -5.85 -4.07; Si 1.02 -3.89 -6.33; Si 0.99 3.94 -6.34; Si -2.37 -5.85 -4.11; Si 4.43 -1.84 5.82; O 5.33 -0.58 5.34; Si 3.27 -2.60 -6.32; Mo 3.25 2.63 -6.37; O -2.36 4.14 5.95; Si -5.35 -5.43 0.40; Si -4.63 -4.54 -4.10; O 4.39 5.68 3.12; Si 2.30 -0.27 7.50; Si -2.36 -1.45 7.37; Si -1.61 3.23 7.07; O 0.77 -4.19 6.70; Mo -5.74 -5.19 -1.92; Si 6.64 2.00 -4.10; O 3.53 -5.53 4.70; Si -3.70 4.81 5.33; Si -6.92 -0.64 -4.15; O 3.91 3.57 6.18; O -6.28 -5.02 1.66; Si -3.49 -3.88 -6.38; O -5.18 -4.03 4.99; Si -3.51 3.95 -6.38; Mo -1.24 -5.20 -6.32; Si -1.28 5.23 -6.39; Si -7.13 -3.77 2.26; Si 5.37 3.22 5.57; Mo 7.76 2.65 -1.96; O -7.84 -2.93 1.10; O 1.21 -1.15 8.33; O -1.38 -0.61 8.37; Mo 5.51 -1.26 -6.37; Si 5.49 1.33 -6.37; O -5.58 0.58 6.51; Si -5.76 0.03 -6.39; Mo -0.11 0.65 -8.58; Mo -6.90 -3.24 -4.13; O -0.39 4.07 7.74; Si 2.12 -0.74 -8.49; Mo 3.28 -5.21 -6.34; O 2.35 5.72 6.34; Si 3.23 5.25 -6.38; Si -0.14 -1.94 -8.67; Si -2.41 -0.67 -8.56; O 5.98 4.55 4.88; Si -5.76 -2.59 -6.35; O -2.74 2.83 8.14; Mo 6.62 4.61 -4.11; Si -7.96 -3.91 -1.84; O 3.37 0.46 8.46; Si 2.10 2.08 -8.63; Si 5.73 5.89 4.02; Si 3.25 4.67 7.16; Si -2.37 1.99 -8.65; O -3.54 -2.16 8.21; Si 5.50 3.95 -6.34; Si -0.14 3.28 -8.71; Si -0.09 -0.95 9.28; O 2.26 3.91 8.18; Si 1.41 -5.51 7.45; Mo 2.16 -3.25 -8.55; Mo -2.36 -3.24 -8.56; Si 7.71 5.24 -1.82; O 0.60 2.27 9.33; Si 0.79 3.80 8.82; O 6.40 2.73 6.70; Si -5.70 -5.41 5.65; Si -0.15 -4.55 -8.54; Mo 4.40 0.67 -8.68; Mo -4.66 0.67 -8.56; O -8.29 -4.37 3.18; Si 4.41 -1.94 -8.67; Si -6.88 -5.86 -4.14; Mo 2.12 4.62 -8.61; Si -4.62 -1.95 -8.67; Mo -5.76 -5.20 -6.36; Mo -2.39 4.61 -8.63; O 2.73 -5.08 8.31; Si 4.36 3.31 -8.66; O -5.34 2.27 8.47; Si -3.94 2.58 9.18; Si -4.64 3.26 -8.64; O 6.04 0.73 8.36; Mo 7.77 2.64 -6.35; O 0.39 0.13 10.43; Si 4.75 0.41 9.30; Si 7.14 1.55 7.51; O 8.85 5.53 1.33; O -0.45 -2.18 10.29; O 4.44 5.46 7.90; Si 2.17 -5.86 -8.59; O -5.95 -3.18 8.21; Si -4.69 -2.82 9.14; Si -2.34 -5.83 -8.64; Si -1.39 0.04 -10.65; Si 2.62 0.40 -10.46; O -3.51 1.34 10.12; Si -4.63 -4.52 -8.65; O -6.90 -5.02 6.67; O -8.08 -2.65 6.72; Si -8.02 -3.89 -6.37; Mo 0.99 -1.40 -10.84; Si -9.14 -4.56 -4.10; Si 6.65 2.01 -8.60; Si -6.92 -0.66 -8.63; Si 0.58 1.79 10.93; Si 3.84 -4.66 9.39; Si -7.31 -3.75 7.58; O 0.65 4.78 10.10; Mo -1.27 2.63 -10.82; O 4.97 -0.99 10.07; Si 7.75 5.25 -6.36; O -1.31 -5.05 10.04; Si 1.00 -3.90 -10.60; O 3.06 -3.61 10.40; Mo -3.54 -1.31 -10.79; Mo -6.90 -3.23 -8.55; O -4.07 -4.07 9.96; O 4.55 1.53 10.49; Si -1.34 -2.56 -11.23; Mo 3.21 2.70 -10.86; O -4.21 3.84 10.17; O -5.22 -1.80 10.32; Si -3.55 1.25 -11.12; Mo 6.64 4.61 -8.56; Si 3.22 -2.58 -11.11; Si 5.57 5.44 9.06; Si 0.99 4.10 -11.19; O 8.70 5.13 6.41; O 5.41 4.07 9.92; Mo -1.17 -5.16 -10.89; Si -5.74 0.06 -10.72; O 7.04 5.53 8.35; Si -3.57 3.84 -11.07; O -2.47 5.92 10.44; Si -1.26 5.26 -11.04; Si 5.55 1.49 -10.90; Mo 5.55 -1.34 -10.93; Mo 3.24 -5.18 -10.83; Si 3.28 5.25 -10.78; Si -3.48 -4.00 -11.28; Si -6.87 -5.85 -8.63; Si -5.77 -2.51 -11.09; O -8.35 -4.17 8.74; Si 5.57 3.99 -11.31; Mo -5.78 -5.13 -10.75; Si -9.18 -4.56 -8.63; Mo 7.78 2.62 -10.75; Si -7.91 -3.84 -10.70; Si 7.80 5.16 -10.71"}, "notes_on_the_results": {"doubts": ["A form that counts at the interface moves three or more of the host's atoms by over 0.6 Å in this narrow cell, so its energy may depend on the coverage. "]}, "run_times": ["relaxations with the learned potential PET-MAD, which propose the guest's sites, 3 runs (81 to 260 atoms): 62 to 1,394 s each on 16 vCPUs (AMD EPYC, Intel Xeon).", "r²SCAN relaxation, 4 runs (81 atoms): 50 to 327 s each on 8 vCPUs (AMD EPYC, Intel Xeon).", "r²SCAN single point, with a search for lower electronic states, in the DFT code, 4 runs (81 atoms): 213 to 633 s each on 8 vCPUs (AMD EPYC, Intel Xeon).", "PBEsol stresses of the perfect crystal, for its lattice, in the DFT code (3 atoms): 20 s on 16 vCPUs (AMD EPYC).", "PBEsol single point, with a search for lower electronic states, in the DFT code, 4 runs (81 atoms): 126 to 519 s each on 8 vCPUs (AMD EPYC, Intel Xeon).", "RPBE stresses of the perfect crystal, for its lattice, in the DFT code (3 atoms): 19 s on 16 vCPUs (AMD EPYC).", "RPBE single point, with a search for lower electronic states, in the DFT code, 4 runs (81 atoms): 143 to 217 s each on 8 vCPUs (AMD EPYC, Intel Xeon).", "r²SCAN relaxation, 9 runs (260 atoms): 302 to 1,035 s each on 16 vCPUs (AMD EPYC, Intel Xeon, Intel Xeon 6975P-C).", "r²SCAN single point, with a search for lower electronic states, in the DFT code, 4 runs (260 atoms): 1,038 to 3,473 s each on 32 vCPUs (AMD EPYC, Intel Xeon).", "PBEsol single point, with a search for lower electronic states, in the DFT code, 5 runs (260 to 432 atoms): 23 to 95 s each on one H100.", "PBEsol single point, with a search for lower electronic states, in the DFT code (260 atoms): 448 s on 32 vCPUs (AMD EPYC).", "RPBE single point, with a search for lower electronic states, in the DFT code, 5 runs (260 to 432 atoms): 29 to 97 s each on one H100.", "RPBE single point, with a search for lower electronic states, in the DFT code (260 atoms): 518 s on 32 vCPUs (Intel Xeon).", "r²SCAN relaxation, in which at least one calculation stopped for want of memory: 2,984 s on 16 vCPUs (Intel Xeon).", "r²SCAN relaxation, 5 runs (260 to 432 atoms): 18 to 87 s each on one H100.", "r²SCAN single point, with a search for lower electronic states, in the DFT code, 4 runs (260 to 432 atoms): 69 to 396 s each on one H100.", "rev-vdW-DF2 stresses of the perfect crystal, for its lattice, in the DFT code (3 atoms): 36 s on 16 vCPUs (Intel Xeon).", "rev-vdW-DF2 single point, with a search for lower electronic states, in the DFT code, 2 runs (81 atoms): 119 to 146 s each on 8 vCPUs (AMD EPYC).", "rev-vdW-DF2 single point, with a search for lower electronic states, in the DFT code, 2 runs (432 atoms): 34 to 37 s each on one H100."]}